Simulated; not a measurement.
{"formula": "Na3ErV2O8", "space_group": "P2_1/c", "property": "Raman spectrum", "method": {"name": "harmonic modes at Γ, from force constants, Born charges and Raman tensors by perturbation theory in r²SCAN, with Placzek's formula for a powder's areas at 532 nm and 300 K, off resonance", "program": "Our DFT code, with our own scripts for the modes, their symmetries and their areas", "known_error": "In our tests on 40 insulators, half of 110 measured Raman lines were met within 1.4%, and nine in ten within 7%; the line of largest area was the one that is measured strongest in 8 of 10 crystals (whose spectra we took from memory), and no efficiency was set against a measured one."}, "notes": ["Strongest means of largest area. Widths aren't calculated, and a narrow line may stand taller.", "Only a few kinds of bond are examined in naming a mode's motion, so it may also stretch others.", "Wavevectors q are in the reciprocal axes of the conventional cell.", "Our tests of these vibrations against measurement had no crystal with a partly filled 4f shell in the core.", "The remaining notes are on the crystal's structure and ground state.", "Er is calculated as trivalent, with its 4f electrons held in the core, so their moment and levels are left out. Its PAW file is pslibrary's, regenerated with an added f projector that was set by agreement with VASP.", "The gap in r²SCAN is usually too narrow, but the 4f levels that are left out, above all Pr's and Tb's, can really lie inside a wide gap, and make the real one narrower still."], "caution": "Some of these results are doubtful; see the notes after them.", "structure": {"cell": {"a": 5.466, "b": 9.702, "c": 8.77, "beta": 125.48}, "sites": [["Na", "2a", 0, 0, 0], ["Na", "4e", 0.3013, 0.1416, 0.793], ["Er", "2d", 0.5, 0, 0.5], ["V", "4e", 0.2063, 0.6824, 0.2227], ["O", "4e", 0.1373, 0.1309, 0.4705], ["O", "4e", 0.1957, 0.6418, 0.758], ["O", "4e", 0.2658, 0.5986, 0.4064], ["O", "4e", 0.4897, 0.6379, 0.199]], "relaxed_in": "r²SCAN", "starting_structure": "a calculated one from the Materials Project"}, "values": {"lines_allowed_by_symmetry": 36, "strongest_line_cm-1": 856, "strongest_line_percent_of_area": 23, "strongest_line_efficiency_1e-9_per_cm_per_sr": 120, "total_efficiency_1e-9_per_cm_per_sr": 510, "lines": [{"frequency_cm-1": 88, "symmetry": "Ag", "area_percent_of_strongest": 5, "kinetic_energy_and_motion": "O 45%, V 30%, Na 25%; shifts VO₄ groups"}, {"frequency_cm-1": 91, "symmetry": "Bg", "area_percent_of_strongest": 3, "kinetic_energy_and_motion": "O 44%, Na 31%, V 25%"}, {"frequency_cm-1": 122, "symmetry": "Ag", "area_percent_of_strongest": "<1", "kinetic_energy_and_motion": "Na 37%, O 37%, V 26%"}, {"frequency_cm-1": 134, "symmetry": "Ag", "area_percent_of_strongest": 1, "kinetic_energy_and_motion": "Na 46%, O 34%, V 21%"}, {"frequency_cm-1": 141, "symmetry": "Bg", "area_percent_of_strongest": "<1", "kinetic_energy_and_motion": "O 52%, Na 47%"}, {"frequency_cm-1": 147, "symmetry": "Bg", "area_percent_of_strongest": 2, "kinetic_energy_and_motion": "Na 59%, O 23%, V 18%"}, {"frequency_cm-1": 151, "symmetry": "Ag", "area_percent_of_strongest": 2, "kinetic_energy_and_motion": "Na 55%, O 33%"}, {"frequency_cm-1": 160, "symmetry": "Bg", "area_percent_of_strongest": 2, "kinetic_energy_and_motion": "O 54%, Na 28%, V 19%"}, {"frequency_cm-1": 173, "symmetry": "Bg", "area_percent_of_strongest": 1, "kinetic_energy_and_motion": "O 51%, Na 30%, V 19%"}, {"frequency_cm-1": 183, "symmetry": "Ag", "area_percent_of_strongest": 3, "kinetic_energy_and_motion": "Na 56%, O 29%, V 16%"}, {"frequency_cm-1": 194, "symmetry": "Bg", "area_percent_of_strongest": "<1", "kinetic_energy_and_motion": "Na 46%, O 28%, V 26%"}, {"frequency_cm-1": 199, "symmetry": "Ag", "area_percent_of_strongest": "<1", "kinetic_energy_and_motion": "O 57%, Na 40%"}, {"frequency_cm-1": 215, "symmetry": "Bg", "area_percent_of_strongest": 4, "kinetic_energy_and_motion": "O 52%, Na 33%"}, {"frequency_cm-1": 227, "symmetry": "Ag", "area_percent_of_strongest": 3, "kinetic_energy_and_motion": "O 57%, Na 27%, V 16%"}, {"frequency_cm-1": 234, "symmetry": "Bg", "area_percent_of_strongest": "<1", "kinetic_energy_and_motion": "O 70%, Na 20%"}, {"frequency_cm-1": 239, "symmetry": "Ag", "area_percent_of_strongest": 2, "kinetic_energy_and_motion": "O 87%; turns VO₄ groups"}, {"frequency_cm-1": 277, "symmetry": "Ag", "area_percent_of_strongest": 4, "kinetic_energy_and_motion": "O 80%, V 17%; turns VO₄ groups"}, {"frequency_cm-1": 291, "symmetry": "Bg", "area_percent_of_strongest": 6, "kinetic_energy_and_motion": "O 74%, V 22%"}, {"frequency_cm-1": 334, "symmetry": "Ag", "area_percent_of_strongest": 3, "kinetic_energy_and_motion": "O 88%; bends VO₄ groups"}, {"frequency_cm-1": 357, "symmetry": "Bg", "area_percent_of_strongest": 11, "kinetic_energy_and_motion": "O 90%; bends VO₄ groups"}, {"frequency_cm-1": 373, "symmetry": "Bg", "area_percent_of_strongest": 11, "kinetic_energy_and_motion": "O 89%; bends VO₄ groups"}, {"frequency_cm-1": 390, "symmetry": "Ag", "area_percent_of_strongest": 20, "kinetic_energy_and_motion": "O 88%; bends VO₄ groups"}, {"frequency_cm-1": 394, "symmetry": "Bg", "area_percent_of_strongest": 35, "kinetic_energy_and_motion": "O 93%; bends VO₄ groups"}, {"frequency_cm-1": 401, "symmetry": "Ag", "area_percent_of_strongest": 20, "kinetic_energy_and_motion": "O 92%; bends VO₄ groups"}, {"frequency_cm-1": 423, "symmetry": "Ag", "area_percent_of_strongest": 8, "kinetic_energy_and_motion": "O 83%, V 16%; bends VO₄ groups"}, {"frequency_cm-1": 426, "symmetry": "Bg", "area_percent_of_strongest": 26, "kinetic_energy_and_motion": "O 93%; bends VO₄ groups"}, {"frequency_cm-1": 433, "symmetry": "Bg", "area_percent_of_strongest": 4, "kinetic_energy_and_motion": "O 81%, V 19%; bends VO₄ groups"}, {"frequency_cm-1": 439, "symmetry": "Ag", "area_percent_of_strongest": 4, "kinetic_energy_and_motion": "O 87%; bends VO₄ groups"}, {"frequency_cm-1": 763, "symmetry": "Ag", "area_percent_of_strongest": 12, "kinetic_energy_and_motion": "O 65%, V 35%; stretches V–O antisymmetrically"}, {"frequency_cm-1": 783, "symmetry": "Ag", "area_percent_of_strongest": 11, "kinetic_energy_and_motion": "O 68%, V 32%; stretches V–O antisymmetrically"}, {"frequency_cm-1": 790, "symmetry": "Bg", "area_percent_of_strongest": 16, "kinetic_energy_and_motion": "O 68%, V 32%; stretches V–O antisymmetrically"}, {"frequency_cm-1": 844, "symmetry": "Bg", "area_percent_of_strongest": 17, "kinetic_energy_and_motion": "O 91%; stretches V–O"}, {"frequency_cm-1": 856, "symmetry": "Ag", "area_percent_of_strongest": 100, "kinetic_energy_and_motion": "O 91%; stretches V–O"}, {"frequency_cm-1": 906, "symmetry": "Bg", "area_percent_of_strongest": "<1", "kinetic_energy_and_motion": "O 72%, V 28%; stretches V–O antisymmetrically"}, {"frequency_cm-1": 930, "symmetry": "Ag", "area_percent_of_strongest": 80, "kinetic_energy_and_motion": "O 78%, V 22%; stretches V–O"}, {"frequency_cm-1": 959, "symmetry": "Bg", "area_percent_of_strongest": 9, "kinetic_energy_and_motion": "O 75%, V 25%; stretches V–O antisymmetrically"}], "optical_modes_by_where_symmetry_allows_them": {"Raman": "18Ag + 18Bg", "infrared": "23Au + 22Bu"}, "mean_electronic_permittivity": 3.24}, "ground_state": {"method": "r²SCAN", "program": "our DFT code", "energy_above_hull_meV_per_atom": 0, "magnetic_order_without_4f_moments": "none"}, "notes_on_the_results": {"notes": ["The line at 930 cm⁻¹ is 80% as strong as the strongest, so a small error could make them change places.", "In the vibration at 856 cm⁻¹, with the largest move of an atom taken as 0.1 Å, the first-order changes of length include −0.02 to +0.12 Å for V–O (1.66 to 1.74 Å long, and changing most at 1.72), −0.07 to −0.05 Å for Er–O (2.23 to 2.25 Å long, and changing most at 2.24) and −0.05 to 0.00 Å for Na–O (2.25 to 2.58 Å long, and changing most at 2.42).", "For the three strongest lines, the sites with at least 15% of the kinetic energy are: O1 (46%), O4 (26%) and O2 (19%) in the Ag line at 856 cm⁻¹; O3 (76%) and V (22%) in the Ag line at 930 cm⁻¹; O4 (48%) and O2 (25%) in the Bg line at 394 cm⁻¹. An element's sites are numbered in the structure's order.", "The lowest frequency is too near zero to tell whether the crystal would distort, since for such a vibration a real one under 26 cm⁻¹ can't be told from an imaginary one.", "An imaginary mode, Au at 24i cm⁻¹, isn't Raman-active, and so isn't among the lines.", "Its harmonic spectrum, by frozen waves, has a mode of 35i cm⁻¹ at q = (1/2, 1/2, 1/2), so the crystal may distort at 0 K, and all of this is for the undistorted structure."]}, "run_times": {"this_property": ["Our DFT code, r²SCAN DFPT Γ-point phonons, permittivity and Born charges with their ground state (28 atoms, 36 k-points): 52 min on 16 vCPUs (Intel Xeon).", "Our DFT code, r²SCAN DFPT Raman tensors and χ⁽²⁾ with their ground state (28 atoms, 12 k-points, 128-point k-mesh for the field's response in a reduced basis): 61 min on 16 vCPUs (Intel Xeon).", "Together these used 30 vCPU-hours."]}}